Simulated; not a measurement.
{"formula": "CdSe", "space_group": "P6_3mc", "property": "relaxed structure and ground state", "method": {"name": "r²SCAN", "program": "dft", "in_general": "The crystal is relaxed with density functional theory in a plane-wave PAW code, using r²SCAN, a meta-GGA functional, with spin. DFT starts from a learned potential's guess (PET-MAD or PET-OMat) where that lies near the starting structure, and from the starting structure too where the guess goes far. A few collinear magnetic orders are tried wherever a moment survives, and the relaxation keeps the starting symmetry unless such an order lowers it. All this is at 0 K, for perfectly ordered crystals, without zero-point energy, spin–orbit coupling, a Hubbard U or long-range dispersion forces."}, "structure": {"cell": {"a": 4.342, "c": 7.076}, "sites": [["Cd", "2b", "1/3", "2/3", 0], ["Se", "2b", "1/3", "2/3", 0.376]], "relaxed_in": "r²SCAN", "starting_structure": "a measured one from the Crystallography Open Database", "before_relaxation": {"space_group": "P6_3mc", "cell": {"a": 4.299, "c": 7.01}, "sites": [["Cd", "2b", "1/3", "2/3", 0], ["Se", "2b", "1/3", "2/3", 0.3768]]}}, "values": {"volume_Å3_per_atom": 28.88, "density_g_per_cm3": 5.5, "formation_energy_eV_per_atom": -0.765, "cohesive_energy_eV_per_atom": 2.56, "band_gap_eV": 1.1, "least_direct_gap_eV": 1.1, "magnetic_order": "none"}, "measured": ["Measured at an unlisted temperature: a = 4.299 Å and c = 7.010 Å (Freeman et al., Acta Crystallographica A, 1977; COD 9016056). The relaxed volume is 3.0% larger. In the measured cell, the relaxed fractional coordinates put every atom within 0.01 Å of its measured place."], "notes_on_the_results": {"notes": ["Relaxed CdSe: space group P6_3mc, 4 atoms in the primitive cell, 28.88 Å³ per atom, 5.50 g/cm³", "Neighbours: Cd has 4 Se at 2.66 Å [CdSe₄ tetrahedron]. Se has 4 Cd at 2.66 Å.", "Formation energy: −0.765 eV per atom, from hcp Cd (space group P6_3/mmc) and trigonal Se (space group P3_121).", "Magnetism: no moments survive from a start with parallel spins.", "Band gap (r²SCAN): 1.10 eV, direct, at Γ."]}, "run_times": {"this_calculation": ["r²SCAN single point, 2 runs (4 atoms): 6 s (486 k-points) and 11 s (108 k-points, spin-polarised) on 4 vCPUs (Intel Xeon).", "r²SCAN relaxation (4 atoms, 108 k-points, 3 steps): 9 s on 4 vCPUs (Intel Xeon).", "r²SCAN single point with band energies, 2 runs (4 atoms, 108 k-points): 3 s (bands at 3 k-points) and 8 s (bands at 64 k-points) on 4 vCPUs (Intel Xeon).", "Together these used 2.5 vCPU-minutes."]}}